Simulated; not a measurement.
{"formula": "Sc4RhAl", "space_group": "F-43m", "property": "orbital make-up of the electronic states", "method": {"name": "r²SCAN, with Löwdin's projections of the states", "program": "our DFT code", "known_error": "In our tests on 61 crystals, our DFT code and VASP agreed within 0.05 eV on a centre and 1 point on a share nine times in ten, but another choice of orbitals often changes a share by 10 to 60% of itself, and typically moves a centre by 0.1 eV, or by 0.3 for an early metal's d and 0.7 for a metal's p."}, "notes": ["Our DFT code projects the states on free atoms' orbitals, made orthogonal by Löwdin's method, and our own script averages over energy, so counts and shares are approximate.", "A shell's centre is the mean energy of the middle 80% of its filled states, over all its element's atoms, and its marks are the means around their 10% and 90% points. Its count includes its share of the bonds, so a formally empty shell has one too.", "Energies are from the Fermi level, and states are counted down to −12 eV, or −17 for Sc 3d and Al 3p. A shell may have gaps between its marks, so its centre is a mean and needn't be a level. Weight in a distant band can pull a mark far out, and the centre too.", "Densities of states are of both spins, and are converged to about 5%, except beside narrow peaks and in dips. Those at the Fermi level are averaged over about 0.1 eV, so beside a steep edge they take in its tail.", "The rest of the states lies in shells that aren't named, such as most elements' outer s, or in no orbital, as between the atoms. Most metals' empty p shells aren't projected on, so their neighbours' counts and shares take in part of that weight.", "The d shell of Sc is wide enough to take in part of the neighbours' states, so its weight in the filled states and at the Fermi level can be too high."], "values": {"filled_shells": {"Sc 3d": {"electrons_per_atom": 1.8, "centre_eV": -1.56, "lower_mark_eV": -3.5, "upper_mark_eV": -0.3}, "Rh 4d": {"electrons_per_atom": 8.5, "centre_eV": -3.02, "lower_mark_eV": -3.6, "upper_mark_eV": -2.2}, "Al 3p": {"electrons_per_atom": 2.7, "centre_eV": -2.44, "lower_mark_eV": -5.5, "upper_mark_eV": -0.6}}, "states_at_the_fermi_level_per_eV_per_atom": 0.76, "mean_states_per_eV_per_atom_in_ranges_from_the_fermi_level": {"−1.5 to 0 eV": 0.71, "−0.3 to 0 eV": 0.52, "0 to 0.3 eV": 1.25, "0 to 1.5 eV": 1.21}, "shares_at_the_fermi_level_percent": {"Sc 3d": 76, "Al 3p": 5, "Rh 4d": 4, "the rest": 16}, "states_at_the_fermi_level_per_eV_per_atom_of_its_element": {"Sc 3d": 0.86, "Rh 4d": 0.16, "Al 3p": 0.21}}, "structure": {"cell": {"a": 12.592}, "sites": [["Sc", "16e", 0.104, 0.104, 0.104], ["Sc", "24f", 0.3125, 0, 0], ["Sc", "24g", 0.5554, 0.25, 0.25], ["Rh", "16e", 0.8928, 0.8928, 0.8928], ["Al", "16e", 0.3303, 0.3303, 0.3303]], "relaxed_in": "r²SCAN", "starting_structure": "a calculated one from the Alexandria database"}, "ground_state": {"method": "r²SCAN", "program": "our DFT code", "energy_above_hull_meV_per_atom": 0, "magnetic_order": "none"}, "notes_on_the_results": {"notes": ["Within 1.5 eV of the Fermi level the density of states, per eV and atom and averaged over about 0.1 eV, is highest (2.10) at +1.35 eV. Within 1.5 eV of the Fermi level it is lowest (0.29) at +0.95 eV."]}, "run_times": {"this_property": ["Our DFT code, r²SCAN single point with density of states (24 atoms, 5×5×5 k-mesh, 9×9×9 k-mesh for the density of states): 65 s on 16 vCPUs (Intel Xeon)."]}}